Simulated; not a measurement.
{"formula": "ZnInAlSe4", "space_group": "I-4", "property": "piezoelectric response", "method": {"name": "r²SCAN+rVV10, from the Berry phases and stresses of strained cells, the Born charges and the vibrations at Γ, at 0 K, with the response to a field in r²SCAN", "program": "dft", "known_error": "In our tests of r²SCAN on three crystals like wurtzite, d₃₃ was 2 to 20% from the measured one, and a soft crystal's coefficients, or those whose electrons' and atoms' parts largely cancel, can be much further off."}, "notes": ["The coefficients are the independent ones of one domain, in Voigt's notation, with x along a and y in the plane of a and b. e is for a held strain, and d for a free crystal. Both change sign in the inverted crystal.", "The remaining notes are on the crystal's structure and ground state.", "The gap in r²SCAN+rVV10 is typically 20 to 30% too narrow, by our tests."], "caution": "Some of these results are doubtful; see the notes after them.", "structure": {"cell": {"a": 5.557, "c": 11.404}, "sites": [["Zn", "2a", 0, 0, 0], ["In", "2c", 0, 0.5, 0.25], ["Al", "2b", 0, 0, 0.5], ["Se", "8g", 0.2195, 0.2703, 0.6249]], "relaxed_in": "r²SCAN+rVV10", "starting_structure": "a calculated one from the Open Quantum Materials Database"}, "values": {"largest_longitudinal_e_C_per_m2": 0.2, "largest_longitudinal_d_pC_per_N": 3.0, "largest_shear_d_pC_per_N": 5.2, "size_of_hydrostatic_d_pC_per_N": 0.0, "largest_longitudinal_g_mV_m_per_N": 35.7, "largest_thickness_coupling_k2_percent": 0.5, "largest_shear_thickness_coupling_k2_percent": 1.1, "largest_clamped_film_e31f_C_per_m2": 0.19, "largest_harvesting_figure_GPa": 0.42, "e_C_per_m2": {"e14": 0.16, "e15": 0.0, "e31": 0.0, "e36": 0.19}, "d_pC_per_N": {"d14": 5.2, "d15": 0.1, "d31": -0.3, "d36": 5.0}, "elastic_constants_GPa": {"C11": 62.8, "C12": 38.7, "C13": 31.6, "C33": 61.9, "C44": 30.3, "C66": 38.6, "C16": 1.5}}, "ground_state": {"method": "r²SCAN+rVV10", "program": "dft", "energy_above_hull_meV_per_atom": 2, "magnetic_order": "none"}, "notes_on_the_results": {"notes": ["The longitudinal e is largest in size along (x, y, z) = (0.58, 0.58, 0.58), at +0.20 C/m². Of that, −0.60 comes from the electrons with the atoms held, and +0.80 from the atoms' shifts.", "A plate's most nearly longitudinal thickness vibration has a coupling k² of up to 0.5%, with the plate's normal along (x, y, z) = (0.56, 0.56, 0.61). Along it, the static permittivity with the cell held is 9.3, and the stiffness against stretching is 87 GPa. A shear thickness vibration's k² is up to 1.1%, with the normal along (x, y, z) = (0.69, 0.00, 0.72). Its motion is along (x, y, z) = (0.01, 1.00, −0.03), with an e of 0.17 C/m² in size and a stiffness at zero field of 34.3 GPa. The static permittivity along that normal is 9.4.", "In a film that its substrate holds in the plane, the transverse coefficient e₃₁,f, which is the charge on its faces for a stretch in the plane, is up to 0.19 C/m² in size, with the film's normal along c. With that normal, e₃₁,f is −0.19 C/m² for a stretch along (x, y, z) = (−0.71, 0.71, 0.00), against +0.19 for one across that. Of the −0.19, +0.54 comes from the electrons with the atoms held, and −0.73 from the atoms' shifts. The harvesting figure e₃₁,f²/ε is up to 0.42 GPa, with the normal along c, where the film's relative permittivity is 9.8.", "In size, the largest longitudinal d is 3.0 pC/N, along (x, y, z) = (0.58, 0.58, 0.58). The largest voltage coefficient g of a plate with electrodes on its faces, which is d over the free crystal's permittivity, both along its normal, is 35.7 mV m/N, along (x, y, z) = (0.58, 0.58, 0.57). The largest shear coefficient of any cut is 5.2 pC/N in size, with the field along a, and the shear in the plane normal to the field. The crystal isn't polar, so an equal pressure on all sides gives no polarisation.", "The electrons' and the atoms' parts largely cancel, so e and the figures that follow from it are rough."]}, "run_times": {"this_property": ["r²SCAN+rVV10 finite-difference Γ-point phonons with their ground state (7 atoms, 75 k-points): 34 s on 16 vCPUs (AMD EPYC).", "r²SCAN DFPT permittivity and Born charges with their ground state (7 atoms, 75 k-points, further k-points of its own for the field's response): 12 s on 16 vCPUs (AMD EPYC).", "r²SCAN+rVV10 single point with Berry-phase polarisation, 5 runs (7 atoms, 5×5×5 k-mesh): 20 to 45 s each on 4 vCPUs (Intel Xeon), summing to 2.8 min.", "Together these used 23 vCPU-minutes."]}}